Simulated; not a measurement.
{"formula": "NaPbPdO4", "space_group": "C2/c", "property": "orbital make-up of the electronic states", "method": {"name": "r²SCAN, with Löwdin's projections of the states", "program": "our DFT code", "known_error": "In our tests on 61 crystals, our DFT code and VASP agreed within 0.05 eV on a centre and 1 point on a share nine times in ten, but another choice of orbitals often changes a share by 10 to 60% of itself, and typically moves a centre by 0.1 eV, or by 0.3 for an early metal's d and 0.7 for a metal's p."}, "notes": ["Our DFT code projects the states on free atoms' orbitals, made orthogonal by Löwdin's method, and our own script averages over energy, so counts and shares are approximate.", "A shell's centre is the mean energy of the middle 80% of its filled states, over all its element's atoms, and its marks are the means around their 10% and 90% points. Its count includes its share of the bonds, so a formally empty shell has one too.", "What a shell has below the lowest energy that is counted, as in the 2s bands of N, O and F, is left out, so its count can be short.", "Energies are from the valence-band top, and states are counted down to −12 eV, or −17 for Pb 6s. A shell may have gaps between its marks, so its centre is a mean and needn't be a level. Weight in a distant band can pull a mark far out, and the centre too.", "The shares of the highest filled and the lowest empty state are means over any states that are degenerate with them. Those within 0.3 eV can differ, since a flatter band nearby can outweigh that state.", "The rest of the states lies in shells that aren't named, such as most elements' outer s, or in no orbital, as between the atoms. Most metals' empty p shells aren't projected on, so their neighbours' counts and shares take in part of that weight.", "These states are calculated without spin–orbit coupling, which would split Pb 6p.", "The remaining notes are on the crystal's structure and ground state.", "r²SCAN can choose the wrong magnetic order, or give one to a crystal that really has none."], "caution": "The crystal's structure or ground state is in some doubt; see the notes after the results.", "structure": {"cell": {"a": 9.195, "b": 8.87, "c": 6.646, "beta": 133.14}, "sites": [["Na", "4e", 0, 0.3682, 0.25], ["Pb", "4c", 0.25, 0.25, 0], ["Pd", "4a", 0, 0, 0], ["O", "8f", 0.011, 0.2284, 0.5397], ["O", "8f", 0.2113, 0.0086, 0.9824]], "relaxed_in": "r²SCAN", "starting_structure": "a calculated one from the Alexandria database"}, "values": {"filled_shells": {"Pb 6s": {"electrons_per_atom": 1.1, "centre_eV": -7.91, "lower_mark_eV": -8.6, "upper_mark_eV": -3.8}, "Pb 6p": {"electrons_per_atom": 0.9, "centre_eV": -4.64, "lower_mark_eV": -6.0, "upper_mark_eV": -2.1}, "Pd 4d": {"electrons_per_atom": 8.2, "centre_eV": -3.34, "lower_mark_eV": -5.8, "upper_mark_eV": -1.1}, "O 2p": {"electrons_per_atom": 4.9, "centre_eV": -3.48, "lower_mark_eV": -6.0, "upper_mark_eV": -1.5}}, "shares_within_0.3_eV_of_the_valence_band_top_percent": {"O 2p": 54, "Pd 4d": 41, "Pb 6p": 1, "the rest": 5}, "shares_within_0.3_eV_of_the_conduction_band_bottom_percent": {"Pd 4d": 45, "O 2p": 32, "Pb 6p": 6, "Pb 6s": 2, "the rest": 14}, "shares_of_the_highest_filled_state_percent": {"O 2p": 56, "Pd 4d": 38, "the rest": 5}, "shares_of_the_lowest_empty_state_percent": {"Pd 4d": 52, "O 2p": 25, "Pb 6p": 9, "the rest": 15}}, "ground_state": {"method": "r²SCAN", "program": "our DFT code", "energy_above_hull_meV_per_atom": 54, "magnetic_order": "antiferromagnetic"}, "notes_on_the_results": {"notes": ["The remaining notes are on the crystal's structure and ground state.", "The crystal's relaxation began in space group Imma with 14 atoms in the primitive cell, and didn't keep that symmetry.", "Without a U, the gap in r²SCAN of a compound with moments on an open d shell can be several times too narrow."]}, "run_times": {"this_property": ["Our DFT code, r²SCAN single point with density of states (28 atoms, 100 k-points, 486-point k-mesh for the density of states, spin-polarised): 4.2 min on 16 vCPUs (Intel Xeon)."]}}